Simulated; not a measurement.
{"formula": "Hf5Co4In", "space_group": "P4/mmm", "property": "magnetocrystalline anisotropy and orbital moments", "method": {"name": "r²SCAN with spin–orbit coupling, in the projected form, by second variation, summed by tetrahedra", "program": "dft", "known_error": "On 20 ferromagnetic metals in our tests, given their measured structures and orders, it had the measured easy direction for 16 and the anisotropy constant within a factor of two for 10, but another order can reverse its sign. r²SCAN has no unique form for spins that can tilt. On 60 random magnets with small cells, in the DFT code but with smearing, older PAW data and coarser k-meshes, the spin–orbit part in its multicollinear form, which we trust less, differed from the projected form's by a median of 21%, and had the other sign for 6. In the projected form, second variation came within 10% of self-consistent runs for 56 of the 58 of those that had both."}, "notes": ["With so heavy an element, second variation can be a third off a self-consistent result.", "The anisotropy is for 0 K, and includes the dipolar energy. We haven't tested the orbital moments against measurements.", "The remaining notes are on the crystal's structure and ground state.", "r²SCAN puts the magnetic metals Cr, Fe and Co too low in energy beside many of their compounds, so one that has been made can seem unstable, most of all where that element is among its competing phases.", "r²SCAN can give a metal moments that are too large, or that the real one lacks, and can choose the wrong order."], "caution": "The crystal's structure or ground state is in some doubt; see the notes after the results.", "structure": {"cell": {"a": 3.153, "c": 17.166}, "sites": [["Hf", "1a", 0, 0, 0], ["Hf", "2g", 0, 0, 0.1848], ["Hf", "2g", 0, 0, 0.3706], ["Co", "2h", 0.5, 0.5, 0.0928], ["Co", "2h", 0.5, 0.5, 0.2768], ["In", "1d", 0.5, 0.5, 0.5]], "relaxed_in": "r²SCAN", "starting_structure": "a calculated one from the Alexandria database"}, "values": {"anisotropy_constant_MJ_per_m3": 0.61, "anisotropy_energy_meV_per_magnetic_atom": 0.16, "easy_axis": "c", "direction_is_clear_of_the_k_point_error": true, "orbital_moments_μB": {"spins along c": {"Hf1": -0.015, "Hf2": -0.016, "Hf3": 0.008, "Co1": 0.068, "Co2": 0.073}, "spins along [110]": {"Hf1": -0.013, "Hf2": -0.018, "Hf3": -0.009, "Co1": 0.066, "Co2": 0.072}}}, "ground_state": {"method": "r²SCAN", "program": "dft", "energy_above_hull_meV_per_atom": 29, "magnetic_order": "antiferromagnetic", "kind_of_order_is_decided_in_this_method": false}, "notes_on_the_results": {"notes": ["In the calculated order, spins are parallel out to 7.08 Å, and opposed in all of the Co2–Co2 pairs at 7.66 Å and in none of the Co1–Co2 pairs at 7.73 Å. An element's sites are numbered as they come in the structure. The real crystal's pattern can be another.", "Spin–orbit coupling is added to the collinear state by second variation. In r²SCAN the spin moments within atomic spheres are Hf1 ±0.18, Hf2 ±0.19, Hf3 ±0.04, Co1 ±1.42, Co2 ±1.50 μB.", "The easy axis is c. Spins at right angles to it, along [110], cost 0.162 meV per magnetic atom more, so K = 0.61 MJ/m³, to within about 0.11 from the k-points and how they are summed.", "In meV per magnetic atom, the energy along [110] less that along c is made of +0.147 from spin–orbit coupling in second variation with smearing, +0.027 from removing the smearing and −0.012 from the dipolar fields between the atoms (without a sample's shape). Half the change in each element's spin–orbit energy is Hf +0.307, Co −0.002, In −0.032. That splits what two elements cause together equally between them, and would add up to the first part if second order were exact. Here the shares add up to +0.272, which is far from it, so they are at best a rough guide to which element causes the anisotropy.", "Orbital moments are means over a site's atoms, projected on orthogonalised (Löwdin) atomic orbitals, in second variation, and positive where parallel to the atom's spin.", "The dipolar part is summed over the spin density of the run without spin–orbit coupling. It leaves out each atom's field on itself, taking an atom to be all the points that lie nearest to it.", "In its projected form, r²SCAN sees the spin density only along the direction that is being tested, so a tilt of the spins away from that direction has no exchange field.", "By the DFT code's own check, second variation's spin–orbit part may be off even in sign, through terms of higher order in the coupling or too coarse a k-mesh.", "The finest k-mesh has 1,296 points. The directions' energies are summed on it by tetrahedra, which have no smearing but converge more slowly with the k-mesh. The density, the spin and orbital moments and the elements' shares have a Gaussian smearing of 0.1 eV. The PAW data and the cutoff, of 561 eV, are the defaults of the DFT code.", "The remaining notes are on the crystal's structure and ground state.", "The magnetic order is undecided, since the lowest states are too close to rank with confidence."]}, "run_times": {"this_property": ["r²SCAN single point (20 atoms, 162 k-points, spin-polarised): 30 s on 16 vCPUs (Intel Xeon).", "NumPy and SciPy, dipolar sum over the spin density: 7 s on 16 vCPUs (Intel Xeon).", "r²SCAN single point with force-theorem magnetic anisotropy, continued from the converged state, 2 runs (20 atoms, 162 k-points, spin-polarised): 1.9 min and 6.8 min (1,296-point k-mesh for the non-self-consistent bands) on 16 vCPUs (Intel Xeon).", "Together these used 2.5 vCPU-hours."]}}